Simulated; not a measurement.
{"formula": "Mn2SiO4", "space_group": "Pnma", "property": "sound speeds, the Debye temperature, and rough estimates of the thermal conductivity", "method": {"name": "Christoffel's equation for sound, starting from the crystal as relaxed in BEEF-vdW", "program": "VASP 6.6.1", "run_in": "BEEF-vdW", "by_quantity": ["Debye temperature, longitudinal speed of sound, transverse speed of sound: BEEF-vdW, from the elastic constants"], "in_general": "The elastic constants, from strained cells in the ground state's own method, give the speeds and the Debye temperature. Cahill's model gives the conductivity of a glass, and Slack's formula a rough one for the crystal, with no scattering calculated and the anharmonicity guessed from Poisson's ratio. In our test on 51 measured crystals, with r²SCAN's elastic constants, Slack's was typically off by a factor of 2.6, either way. The ground state's own program gives the stresses. Our own scripts fit the elastic constants to them, and apply the published formulas."}, "values": {"longitudinal_sound_speed_of_a_polycrystal_in_km/s": 6.42, "shear_sound_speed_of_a_polycrystal_in_km/s": 3.22, "Debye_mean_of_the_sound_speeds_in_km/s": 3.59, "highest_sound_speed_in_any_direction_in_km/s": 7.4, "lowest_sound_speed_in_any_direction_in_km/s": 2.7, "acoustic_impedance_of_a_polycrystal_in_MRayl": 25.6, "Debye_temperature_from_the_elastic_constants_in_K": 466, "least_lattice_thermal_conductivity_at_300_K_by_Cahill's_model_in_W/(m_K)": 1.14, "lattice_thermal_conductivity_at_300_K_by_Slack's_formula_in_W/(m_K)": 1.9}, "structure": {"cell": {"a": 10.757, "b": 6.302, "c": 4.967}, "sites": [["Mn", "4a", 0, 0, 0], ["Mn", "4c", 0.218, 0.25, 0.4861], ["Si", "4c", 0.403, 0.25, 0.9269], ["O", "4c", 0.0454, 0.25, 0.7102], ["O", "4c", 0.4054, 0.25, 0.2555], ["O", "8d", 0.1638, 0.5408, 0.287]], "relaxed_in": "BEEF-vdW", "starting_structure": "a measured one from the Crystallography Open Database"}, "notes_on_the_results": {"notes": ["Sound, from the elastic constants by VASP's BEEF-vdW: in a polycrystal 6.42 km/s lengthwise and 3.22 in shear, from a bulk modulus of 109 GPa, a shear modulus of 41.4 GPa and a density of 3.98 g/cm³. Its acoustic impedance is 25.6 MRayl.", "The three waves' speeds in km/s are 5.90, 3.28 and 2.70 along a; 6.71, 3.18 and 2.70 along b; 7.40, 3.28 and 3.18 along c. Over all directions they range from 2.70 to 7.40.", "Debye temperature: 466 K, from a mean speed of 3.59 km/s, which is over the single crystal's directions and weights the slowest waves most.", "Cahill's model gives 1.14 W/(m K) at 300 K for the conductivity that its lattice would have as a glass, which is roughly the least that it could have.", "Slack's formula gives 1.9 W/(m K) at 300 K, for 28 atoms in the primitive cell and a Grüneisen parameter of 1.99, which is only guessed from Poisson's ratio, 0.33. No scattering of phonons was calculated."]}, "run_times": {"this_calculation": ["The learned potential PET-OMat, finite-difference Hessian to precondition DFT's relaxation, 7 runs (28 atoms): 11 to 14 s each on 4 vCPUs (Intel Xeon), summing to 90 s.", "VASP, BEEF-vdW relaxation in a fixed cell for the elastic constants, 7 runs (28 atoms, 60 k-points, spin-polarised): from 8.6 min (2 steps) to 54 min (9 steps) on 32 vCPUs, summing to 2.8 h.", "Together these used 90 vCPU-hours."]}}